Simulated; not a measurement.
{"case": "Cl as an interstitial at the interface of In₀.₂₅Ga₀.₇₅N on GaN(0001)", "method": "The results below are calculated by density functional theory, and not measured. Each follows the name of its functional. The learned potential PET-MAD relaxed 148 starting structures. From its lowest, the roomiest holes, forms found in other regions and displacements of the best, r²SCAN in our DFT code (PAW, 500 eV, Gaussian smearing of 0.1 eV) relaxed 33 to 0.02 eV/Å on a shifted 4×4 k-mesh, and gave the listed sites' values on 10×10. The cell keeps the clean superlattice's size. HSE06, also in our DFT code, ran on the whole cell at r²SCAN's structures. Its value is its difference from r²SCAN on 3×3, added to r²SCAN's. Taking that on 3×3 with another shift instead moves the energies and shifts that are given by up to 0.01 eV. But in this hexagonal cell that mesh is only the first one turned by 60°, so it's a weak check. Band edges are the bulk crystal's in the same functional, placed in the cell by the potential at its atoms. A site has spin only where a moment is given, but HSE06 also allows it on the others that have no wide gap. Nothing has spin–orbit coupling.", "check_against_measurements": "Eight partition energies, of B, P and As between Si or Ge and SiGe and of Be and Zn at junctions on GaAs and InP, were compared with values worked out from measured concentrations, after scaling to the measured alloy where that differed. r²SCAN had the preferred side right in all eight and missed them by 0.05 eV (root mean square), and HSE06 by 0.07 eV, against 0.12 eV for guessing no preference. Arsenic was tested only against Ge, and the values on Si are means over two ordered alloys, of which that with 25% Ge gave P no preference. No measurement tested the segregation energies to the interface itself, the shifts, the offsets, any interstitial, any other dopant or host, or any other sort of junction.", "numerical_checks": "In 13 cases at such junctions, r²SCAN single points in VASP came within 0.02 eV of our DFT code's for one segregation energy each and any shift, and a finer k-mesh moved those by up to 0.02 eV. A longer search found no lower site for that energy. In eight more, with Li, Na, Cu, Br, Tl, Pb, Sc and Cd, r²SCAN in VASP came within 0.03 eV.", "limits": "This is one ordered interface at 0 K, with one dopant atom in each cell. It has no steps, dislocations, vacancies, clusters or second phases, which can dominate a real sample, and nothing tests whether so much of the dopant would dissolve.", "interface": "Calculated figures here are r²SCAN's, unless another method is named. The cell is a coherent (0001) superlattice of 23 Å of GaN and 24 Å of In₀.₂₅Ga₀.₇₅N, in the wurtzite structure, at r²SCAN's lattice constant of GaN (a = 3.183 Å). The In₀.₂₅Ga₀.₇₅N is compressed by 2.8% in the plane. The In₀.₂₅Ga₀.₇₅N is an ordered stand-in for the random alloy, in which every N has one In and three Ga neighbours. The two interfaces have opposite polarisation charges, and the doped one, in the cell's middle, has the In₀.₂₅Ga₀.₇₅N on the Ga-polar face. In the clean cell no carriers screen those charges, so an electron's energy changes by +0.24 eV/nm upwards through the GaN and by −0.24 through the In₀.₂₅Ga₀.₇₅N. These fields depend on the layers' thicknesses, and a dopant's carriers can screen them. The atoms and the period were relaxed in r²SCAN from the ideal lattice's sites. No intermixed or stepped interface was tried, and there are no dislocations.", "definitions": "The segregation energy is that of the cell with Cl on the lowest site found at the interface, less that with it on the lowest found in one side's interior, both as an interstitial. It is negative where the dopant prefers the interface, which reaches from about 2.6 Å under the boundary to 2.7 Å over it. The boundary is the height at which GaN, below, meets In₀.₂₅Ga₀.₇₅N. The energies in sites count from that lowest site at the interface. Every cell is neutral and has one dopant, so in an interior too the dopants form a sheet. Its carriers can pass to the other side, 1 to 2 nm away, so that reference isn't a bulk crystal's at a set Fermi level. The shift is the rise that the dopant gives to the bands of In₀.₂₅Ga₀.₇₅N against those of GaN, from the electrostatic potential at each side's deep atoms, followed along its slope to the boundary. Only one of the cell's two interfaces is doped. An offset is the edge of In₀.₂₅Ga₀.₇₅N less that of GaN. It wasn't tried in place of N, Ga or In, where it may lie lower.", "warnings": ["There is no value at a lower density, so how far the results are from a lone dopant's is untested.", "Some of these results are doubtful; see the notes after them."], "dopant_density_in_1e14_per_cm2": 2.85, "segregation_energy_eV": {"from the interior of GaN": {"r2SCAN": -1.2, "HSE06": -1.11}, "from the interior of In₀.₂₅Ga₀.₇₅N": {"r2SCAN": -0.28, "HSE06": -0.28}}, "band_offset_shift_eV": {"r2SCAN": 0.96, "HSE06": 1.0}, "lowest_site_at_the_interface": {"relaxed_in": "r2SCAN", "place": "the interface", "sort": "as an interstitial", "height_over_the_boundary_A": 2.8, "neighbours": "2 Ga at 2.12 to 2.56 Å, 1 N at 2.18 Å and 1 In at 2.61 Å", "largest_move_of_another_atom_A": 1.1, "moment_muB": {"r2SCAN": 1.0}}, "partition_energy_eV": {"inside In₀.₂₅Ga₀.₇₅N less inside GaN": {"r2SCAN": -0.92, "HSE06": -0.83}}, "band_offsets_eV": {"r2SCAN": {"clean": {"valence": 0.21, "conduction": -0.57}, "doped": {"valence": 1.17, "conduction": 0.39}}, "HSE06": {"clean": {"valence": 0.21, "conduction": -0.6}, "doped": {"valence": 1.21, "conduction": 0.4}}}, "sites": [{"relaxed_in": "r2SCAN", "place": "the interior of GaN", "sort": "as an interstitial", "height_over_the_boundary_A": -10.3, "neighbours": "3 Ga at 2.10 to 2.48 Å and 1 N at 2.14 Å", "largest_move_of_another_atom_A": 0.9, "moment_muB": {"r2SCAN": 1.0}, "counts_as_the_interface": false, "energy_eV": {"r2SCAN": 1.2, "HSE06": 1.11}}, {"relaxed_in": "r2SCAN", "place": "the interface", "sort": "as an interstitial", "height_over_the_boundary_A": 0.1, "neighbours": "2 Ga at 2.10 to 2.50 Å, 1 N at 2.18 Å and 1 In at 2.58 Å", "largest_move_of_another_atom_A": 1.1, "moment_muB": {"r2SCAN": 1.0}, "counts_as_the_interface": true, "energy_eV": {"r2SCAN": 0.84}, "band_offset_shift_eV": {"r2SCAN": 1.03}}, {"relaxed_in": "r2SCAN", "place": "the interface", "sort": "as an interstitial", "height_over_the_boundary_A": 2.8, "neighbours": "2 Ga at 2.12 to 2.56 Å, 1 N at 2.18 Å and 1 In at 2.61 Å", "largest_move_of_another_atom_A": 1.1, "moment_muB": {"r2SCAN": 1.0}, "counts_as_the_interface": true, "energy_eV": {"r2SCAN": 0.0, "HSE06": 0.0}, "band_offset_shift_eV": {"r2SCAN": 0.95, "HSE06": 1.0}}, {"relaxed_in": "r2SCAN", "place": "the interface", "sort": "as an interstitial", "height_over_the_boundary_A": 2.8, "neighbours": "2 Ga at 2.12 to 2.56 Å, 1 N at 2.18 Å and 1 In at 2.61 Å", "largest_move_of_another_atom_A": 1.1, "moment_muB": {"r2SCAN": 1.0}, "counts_as_the_interface": true, "energy_eV": {"r2SCAN": 0.0, "HSE06": 0.0}, "band_offset_shift_eV": {"r2SCAN": 0.96, "HSE06": 1.0}}, {"relaxed_in": "r2SCAN", "place": "the interface", "sort": "as an interstitial", "height_over_the_boundary_A": 2.8, "neighbours": "1 N at 1.71 Å, 1 Ga at 2.21 Å and 1 In at 2.57 Å", "largest_move_of_another_atom_A": 0.8, "counts_as_the_interface": true, "energy_eV": {"r2SCAN": 0.62}, "band_offset_shift_eV": {"r2SCAN": null}}, {"relaxed_in": "r2SCAN", "place": "the interior of In₀.₂₅Ga₀.₇₅N", "sort": "as an interstitial", "height_over_the_boundary_A": 10.9, "neighbours": "2 Ga at 2.11 to 2.51 Å, 1 N at 2.18 Å and 1 In at 2.62 Å", "largest_move_of_another_atom_A": 1.1, "moment_muB": {"r2SCAN": 1.0}, "counts_as_the_interface": false, "energy_eV": {"r2SCAN": 0.28}}, {"relaxed_in": "r2SCAN", "place": "the interior of In₀.₂₅Ga₀.₇₅N", "sort": "as an interstitial", "height_over_the_boundary_A": 13.6, "neighbours": "2 Ga at 2.11 to 2.51 Å, 1 N at 2.18 Å and 1 In at 2.62 Å", "largest_move_of_another_atom_A": 1.1, "moment_muB": {"r2SCAN": 1.0}, "counts_as_the_interface": false, "energy_eV": {"r2SCAN": 0.28, "HSE06": 0.28}}], "change_in_an_electrons_potential_energy": {"about": "In r²SCAN, with the dopant on that lowest site: the median over the other atoms in slices of 4 Å, against the deep atoms of GaN.", "height_over_the_boundary_A": [-22, -18, -14, -10, -6, -2, 2, 6, 10, 14, 18, 22], "eV": [0.21, 0.13, 0.05, -0.03, -0.11, -0.15, -0.02, 0.56, 0.53, 0.44, 0.37, 0.27]}, "why_null": ["For a shift in sites: the doped cell has a partly filled band or bent bands, so that the shift depends on where it's read."], "structures": {"about": "Cartesian positions in Å, both relaxed in r²SCAN. The doped one has the lowest site at the interface, and began from PET-MAD's relaxed structure. Atoms count from 1.", "cell": [[6.3656, 0.0, 0.0], [-3.1828, 5.5127, 0.0], [0.0, 0.0, 47.6252]], "boundary_z": 23.07, "clean": ["N 0.000 1.827 0.677", "N -1.602 4.600 0.676", "N 3.183 1.838 0.812", "N 1.601 4.600 0.677", "Ga 1.579 0.912 1.369", "Ga 4.786 0.912 1.369", "Ga 0.000 3.675 1.312", "Ga 3.182 3.690 1.369", "N 1.584 0.915 3.312", "N 4.781 0.915 3.312", "N 0.000 3.676 3.276", "N 3.182 3.684 3.312", "Ga 0.000 1.843 3.950", "Ga -1.588 4.592 3.950", "Ga 3.183 1.838 3.939", "Ga 1.587 4.592 3.950", "N 0.000 1.841 5.897", "N -1.589 4.593 5.897", "N 3.182 1.838 5.890", "N 1.588 4.593 5.897", "Ga 1.592 0.920 6.538", "Ga 4.773 0.920 6.538", "Ga -0.001 3.676 6.546", "Ga 3.182 3.675 6.538", "N 1.591 0.919 8.487", "N 4.774 0.919 8.487", "N -0.001 3.676 8.492", "N 3.182 3.676 8.487", "Ga 0.000 1.838 9.133", "Ga -1.593 4.595 9.133", "Ga 3.182 1.838 9.132", "Ga 1.591 4.595 9.133", "N -0.001 1.838 11.081", "N -1.592 4.595 11.081", "N 3.182 1.838 11.080", "N 1.591 4.595 11.081", "Ga 1.591 0.919 11.726", "Ga 4.773 0.919 11.726", "Ga -0.001 3.676 11.726", "Ga 3.182 3.675 11.726", "N 1.591 0.919 13.674", "N 4.773 0.919 13.674", "N -0.001 3.676 13.675", "N 3.182 3.675 13.674", "Ga -0.001 1.837 14.319", "Ga -1.593 4.595 14.319", "Ga 3.182 1.838 14.320", "Ga 1.591 4.595 14.319", "N -0.002 1.837 16.267", "N -1.594 4.595 16.267", "N 3.181 1.838 16.268", "N 1.591 4.595 16.267", "Ga 1.590 0.919 16.914", "Ga 4.772 0.919 16.914", "Ga -0.002 3.676 16.907", "Ga 3.181 3.675 16.914", "N 1.590 0.919 18.863", "N 4.772 0.919 18.864", "N -0.002 3.675 18.853", "N 3.181 3.675 18.863", "Ga -0.002 1.843 19.503", "Ga -1.589 4.592 19.503", "Ga 3.181 1.838 19.513", "Ga 1.585 4.592 19.504", "N -0.002 1.847 21.450", "N -1.586 4.589 21.450", "N 3.181 1.838 21.468", "N 1.581 4.589 21.450", "Ga 1.579 0.913 22.090", "Ga 4.782 0.913 22.090", "Ga -0.002 3.675 22.125", "Ga 3.181 3.687 22.090", "N 1.507 0.871 24.020", "N 4.854 0.871 24.020", "N -0.002 3.675 24.101", "N 3.180 3.769 24.020", "Ga -0.002 1.816 24.722", "Ga -1.612 4.604 24.722", "In 3.181 1.837 24.815", "Ga 1.608 4.604 24.722", "N -0.002 1.739 26.676", "N -1.678 4.642 26.676", "N 3.181 1.837 26.949", "N 1.674 4.642 26.676", "Ga 1.552 0.896 27.436", "Ga 4.810 0.896 27.436", "In -0.002 3.674 27.480", "Ga 3.181 3.719 27.436", "N 1.494 0.863 29.384", "N 4.869 0.863 29.384", "N -0.001 3.674 29.625", "N 3.182 3.785 29.384", "Ga -0.001 1.798 30.142", "Ga -1.627 4.613 30.142", "In 3.182 1.837 30.155", "Ga 1.625 4.613 30.143", "N -0.001 1.730 32.087", "N -1.685 4.647 32.087", "N 3.182 1.837 32.310", "N 1.684 4.647 32.087", "Ga 1.559 0.900 32.838", "Ga 4.805 0.900 32.838", "In -0.001 3.675 32.864", "Ga 3.182 3.711 32.838", "N 1.499 0.866 34.784", "N 4.866 0.866 34.784", "N 0.000 3.675 35.015", "N 3.182 3.782 34.784", "Ga 0.000 1.800 35.537", "Ga -1.625 4.613 35.536", "In 3.183 1.838 35.562", "Ga 1.624 4.613 35.536", "N 0.000 1.731 37.482", "N -1.685 4.648 37.482", "N 3.183 1.838 37.712", "N 1.684 4.648 37.482", "Ga 1.559 0.901 38.235", "Ga 4.806 0.901 38.235", "In 0.000 3.676 38.259", "Ga 3.182 3.713 38.235", "N 1.500 0.867 40.180", "N 4.865 0.867 40.180", "N 0.000 3.676 40.410", "N 3.183 3.781 40.180", "Ga 0.000 1.800 40.930", "Ga -1.625 4.614 40.930", "In 3.183 1.839 40.966", "Ga 1.625 4.614 40.930", "N 0.000 1.730 42.874", "N -1.685 4.649 42.874", "N 3.183 1.838 43.121", "N 1.685 4.649 42.874", "Ga 1.553 0.898 43.634", "Ga 4.812 0.898 43.634", "In 0.000 3.676 43.645", "Ga 3.183 3.720 43.634", "N 1.487 0.859 45.581", "N 4.878 0.859 45.581", "N 0.000 3.676 45.788", "N 3.183 3.797 45.581", "Ga 0.000 1.813 46.339", "Ga -1.613 4.607 46.339", "In 3.183 1.838 46.310", "Ga 1.613 4.607 46.339"], "doped": ["N 0.043 1.768 0.740", "N -1.558 4.541 0.740", "N 3.226 1.779 0.871", "N 1.644 4.541 0.740", "Ga 1.623 0.853 1.410", "Ga 4.829 0.853 1.410", "Ga 0.043 3.616 1.354", "Ga 3.226 3.630 1.410", "N 1.625 0.850 3.346", "N 4.822 0.850 3.346", "N 0.041 3.611 3.310", "N 3.223 3.619 3.346", "Ga 0.040 1.778 3.963", "Ga -1.547 4.527 3.963", "Ga 3.223 1.773 3.951", "Ga 1.627 4.527 3.963", "N 0.038 1.770 5.902", "N -1.551 4.522 5.902", "N 3.221 1.767 5.895", "N 1.627 4.522 5.902", "Ga 1.630 0.849 6.522", "Ga 4.811 0.849 6.522", "Ga 0.038 3.604 6.530", "Ga 3.221 3.603 6.522", "N 1.627 0.843 8.463", "N 4.810 0.843 8.463", "N 0.035 3.599 8.468", "N 3.218 3.599 8.463", "Ga 0.036 1.760 9.088", "Ga -1.557 4.518 9.088", "Ga 3.218 1.761 9.087", "Ga 1.627 4.518 9.087", "N 0.033 1.755 11.028", "N -1.559 4.512 11.029", "N 3.215 1.755 11.028", "N 1.624 4.512 11.028", "Ga 1.624 0.836 11.654", "Ga 4.807 0.836 11.651", "Ga 0.033 3.593 11.651", "Ga 3.215 3.593 11.651", "N 1.622 0.831 13.596", "N 4.805 0.830 13.591", "N 0.031 3.587 13.591", "N 3.212 3.587 13.590", "Ga 0.028 1.750 14.217", "Ga -1.562 4.503 14.214", "Ga 3.216 1.751 14.215", "Ga 1.622 4.506 14.216", "N 0.024 1.745 16.158", "N -1.565 4.495 16.154", "N 3.216 1.747 16.155", "N 1.619 4.501 16.156", "Ga 1.622 0.823 16.760", "Ga 4.800 0.821 16.789", "Ga 0.030 3.584 16.783", "Ga 3.207 3.582 16.786", "N 1.623 0.817 18.687", "N 4.797 0.813 18.736", "N 0.028 3.580 18.726", "N 3.202 3.579 18.732", "Ga 0.045 1.730 19.317", "Ga -1.568 4.509 19.334", "Ga 3.192 1.733 19.341", "Ga 1.614 4.490 19.383", "N 0.067 1.715 21.236", "N -1.572 4.519 21.264", "N 3.176 1.724 21.277", "N 1.607 4.481 21.362", "Ga 1.611 0.809 22.021", "Ga 4.813 0.892 21.849", "Ga -0.055 3.516 21.879", "Ga 3.271 3.539 21.904", "N 1.552 0.773 23.990", "N 4.874 0.884 23.739", "N -0.084 3.496 23.803", "N 3.257 3.614 23.838", "Ga -0.002 1.713 24.662", "Ga -1.595 4.485 24.697", "In 3.240 1.737 24.857", "Ga 1.598 4.488 23.856", "N -0.037 1.663 26.719", "N -1.734 4.533 26.739", "N 3.179 1.789 27.042", "N 1.682 4.559 27.971", "Ga 1.539 0.819 27.532", "Ga 4.818 0.932 27.765", "In -0.138 3.516 27.793", "Ga 3.250 3.598 27.730", "N 1.516 0.828 29.527", "N 4.912 0.958 29.715", "N 0.019 3.640 29.942", "N 3.317 3.708 29.697", "Ga 0.069 1.788 30.430", "Ga -1.565 4.606 30.419", "In 3.166 1.787 30.449", "Ga 1.692 4.607 30.263", "N 0.090 1.712 32.353", "N -1.614 4.657 32.346", "N 3.242 1.821 32.577", "N 1.760 4.641 32.257", "Ga 1.630 0.888 33.107", "Ga 4.878 0.876 33.039", "In 0.086 3.676 33.055", "Ga 3.241 3.709 33.039", "N 1.564 0.845 35.027", "N 4.933 0.839 34.982", "N 0.063 3.654 35.209", "N 3.242 3.768 34.982", "Ga 0.058 1.782 35.725", "Ga -1.561 4.585 35.726", "In 3.257 1.824 35.743", "Ga 1.684 4.590 35.723", "N 0.053 1.702 37.662", "N -1.629 4.615 37.663", "N 3.240 1.808 37.888", "N 1.742 4.619 37.661", "Ga 1.615 0.870 38.388", "Ga 4.861 0.871 38.395", "In 0.058 3.646 38.415", "Ga 3.238 3.680 38.395", "N 1.552 0.829 40.327", "N 4.918 0.828 40.331", "N 0.052 3.638 40.560", "N 3.235 3.744 40.331", "Ga 0.053 1.761 41.060", "Ga -1.572 4.576 41.060", "In 3.234 1.800 41.091", "Ga 1.676 4.575 41.062", "N 0.049 1.684 42.996", "N -1.638 4.605 42.995", "N 3.232 1.793 43.241", "N 1.736 4.605 42.997", "Ga 1.603 0.852 43.736", "Ga 4.861 0.852 43.736", "In 0.049 3.631 43.739", "Ga 3.232 3.674 43.736", "N 1.532 0.806 45.674", "N 4.927 0.806 45.674", "N 0.046 3.623 45.876", "N 3.229 3.747 45.674", "Ga 0.046 1.762 46.411", "Ga -1.566 4.554 46.412", "In 3.229 1.787 46.374", "Ga 1.658 4.554 46.411", "Cl 1.090 4.801 25.886"]}, "notes_on_the_results": {"warnings": ["The clean cell has a built-in field, so its band edges are followed to the boundary, and in r²SCAN its offsets change by 0.05 eV for each Å by which that is placed differently.", "The lowest site is interstitial or distorted, so its shift may be mostly its own dipole's, which a like site that points the other way would reverse."]}, "run_times": ["r²SCAN relaxation in our DFT code, 43 runs (144 to 145 atoms): 91 to 1,174 s each on 16 vCPUs (AMD EPYC, Intel Xeon).", "search of the dopant's sites with the learned potential PET-MAD (144 atoms): 286 s on 16 vCPUs (Intel Xeon).", "r²SCAN single point in our DFT code, 6 runs (145 atoms): 350 to 580 s each on 60 vCPUs (AMD EPYC, Intel Xeon).", "r²SCAN single point in our DFT code, 15 runs (144 to 145 atoms): 60 to 639 s each on 16 vCPUs (AMD EPYC, Intel Xeon).", "r²SCAN single point in our DFT code (145 atoms): 295 s on 32 vCPUs (AMD EPYC).", "HSE06 single point in our DFT code, 11 runs (144 to 145 atoms): 105 to 273 s each on 32 vCPUs (AMD EPYC).", "r²SCAN band edges of a bulk crystal in our DFT code, 4 runs (4 to 16 atoms): 6 to 20 s each on 16 vCPUs (AMD EPYC).", "HSE06 band edges of a bulk crystal in our DFT code, 2 runs (4 to 16 atoms): 10 to 43 s each on 16 vCPUs (AMD EPYC)."]}